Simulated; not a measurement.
{"series": "Core levels after adsorption of HfCl4 on bare Al₂O₃", "what_changes": "its form and face", "about": "These values are gathered from the members' own records, and the series may have further members that aren't given here. A pair of members is compared in the methods that have both. The methods disagree on it if two put it in opposite orders, each by more than any stated margin, and it's otherwise too close to tell if one is within that margin. Signs are counted likewise. A percentage is null where the mean size is within the margin. Agreement between methods doesn't show that they're right.", "quantities": [{"quantity": "Hf 4f7/2 binding energy from the clean face's vacuum level, in eV", "methods_and_checks": ["Plane-wave PAW DFT in VASP 6.6.1, as the difference of total energies with and without a core hole, corrected on a surface for the hole's periodic images. Each functional takes the same structure, which r²SCAN+rVV10 in our DFT code relaxed, mostly from a learned potential's proposal. Each element's binding energies are tied to one measured line, so the functionals' agreement on their size shows little, and it's their changes between members that test them. The runs have a frozen core, and on our test molecules r²SCAN's 2p shifts of Al, Si, P and S were on average 6 to 7% larger than all-electron PySCF's, by up to 0.6 eV, and some metals' were off by as large a share or more. A small shift whose initial- and final-state parts nearly cancel can be off by a larger one. A member with unlike atoms of an element gives the sort that its note names. Unless the quantity names an element, that atom can be of another element from one member to the next, as the one that binds comes first. Outside metals each face has its own zero, its vacuum level, so a change of binding energy between faces includes that of their potentials, and spectra wouldn't show it as it stands. Members can differ in their site and coverage, and their own records have the known errors."], "members": [{"member": "bare α-Al₂O₃(0001)", "note": "4f7/2 of Hf in HfCl4, bonded to 4 Cl, and to 3 O of the surface; its sort is unchecked against measurements", "r²SCAN": 22.85, "HSE06": 22.85, "PBEsol": 22.4}, {"member": "bare α-Al₂O₃(1-102)", "note": "4f7/2 of Hf in HfCl4, bonded to 4 Cl, and to 2 O of the surface; its sort is unchecked against measurements", "r²SCAN": 22.39, "HSE06": 22.37, "PBEsol": 21.97}, {"member": "bare amorphous Al₂O₃", "note": "4f7/2 of Hf in HfCl4, bonded to 4 Cl, and to 2 O of the surface; its sort is unchecked against measurements", "r²SCAN": 23.25, "HSE06": 23.27, "PBEsol": 22.8}], "agreement": {"margin": 0.1, "all methods": {"on_each_member's_sign": {"agree": 3, "disagree": 0}, "on_each_pair's_order": {"agree": 3, "disagree": 0}}, "HSE06 against r²SCAN": {"on_each_member's_sign": {"agree": 3, "disagree": 0}, "on_each_pair's_order": {"agree": 3, "disagree": 0}, "mean_difference": 0.0, "mean_absolute_difference_as_percent_of_the_mean_size": 0.1, "mean_absolute_difference_in_changes_between_members_as_percent_of_their_mean_size": 4.7}, "PBEsol against r²SCAN": {"on_each_member's_sign": {"agree": 3, "disagree": 0}, "on_each_pair's_order": {"agree": 3, "disagree": 0}, "mean_difference": -0.44, "mean_absolute_difference_as_percent_of_the_mean_size": 1.9, "mean_absolute_difference_in_changes_between_members_as_percent_of_their_mean_size": 3.5}}}, {"quantity": "shift from free HfCl4's Hf bonded to 4 Cl, in eV", "methods_and_checks": ["Plane-wave PAW DFT in VASP 6.6.1, as the difference of total energies with and without a core hole, corrected on a surface for the hole's periodic images. Each functional takes the same structure, which r²SCAN+rVV10 in our DFT code relaxed, mostly from a learned potential's proposal. Each element's binding energies are tied to one measured line, so the functionals' agreement on their size shows little, and it's their changes between members that test them. The runs have a frozen core, and on our test molecules r²SCAN's 2p shifts of Al, Si, P and S were on average 6 to 7% larger than all-electron PySCF's, by up to 0.6 eV, and some metals' were off by as large a share or more. A small shift whose initial- and final-state parts nearly cancel can be off by a larger one. A member with unlike atoms of an element gives the sort that its note names. Unless the quantity names an element, that atom can be of another element from one member to the next, as the one that binds comes first. Outside metals each face has its own zero, its vacuum level, so a change of binding energy between faces includes that of their potentials, and spectra wouldn't show it as it stands. Members can differ in their site and coverage, and their own records have the known errors."], "members": [{"member": "bare α-Al₂O₃(0001)", "note": "4f7/2 of Hf in HfCl4, bonded to 4 Cl, and to 3 O of the surface; counted from free HfCl4's Hf bonded to 4 Cl; its sort is unchecked against measurements", "r²SCAN": -1.42, "HSE06": -1.42, "PBEsol": -1.49}, {"member": "bare α-Al₂O₃(1-102)", "note": "4f7/2 of Hf in HfCl4, bonded to 4 Cl, and to 2 O of the surface; counted from free HfCl4's Hf bonded to 4 Cl; its sort is unchecked against measurements", "r²SCAN": -1.88, "HSE06": -1.9, "PBEsol": -1.91}, {"member": "bare amorphous Al₂O₃", "note": "4f7/2 of Hf in HfCl4, bonded to 4 Cl, and to 2 O of the surface; counted from free HfCl4's Hf bonded to 4 Cl; its sort is unchecked against measurements", "r²SCAN": -1.02, "HSE06": -1.0, "PBEsol": -1.09}], "agreement": {"margin": 0.1, "all methods": {"on_each_member's_sign": {"agree": 3, "disagree": 0}, "on_each_pair's_order": {"agree": 3, "disagree": 0}}, "HSE06 against r²SCAN": {"on_each_member's_sign": {"agree": 3, "disagree": 0}, "on_each_pair's_order": {"agree": 3, "disagree": 0}, "mean_difference": 0.0, "mean_absolute_difference_as_percent_of_the_mean_size": 0.9, "mean_absolute_difference_in_changes_between_members_as_percent_of_their_mean_size": 4.7}, "PBEsol against r²SCAN": {"on_each_member's_sign": {"agree": 3, "disagree": 0}, "on_each_pair's_order": {"agree": 3, "disagree": 0}, "mean_difference": -0.0567, "mean_absolute_difference_as_percent_of_the_mean_size": 3.9, "mean_absolute_difference_in_changes_between_members_as_percent_of_their_mean_size": 4.7}}}, {"quantity": "Cl 2p3/2 binding energy from the clean face's vacuum level, in eV", "methods_and_checks": ["Plane-wave PAW DFT in VASP 6.6.1, as the difference of total energies with and without a core hole, corrected on a surface for the hole's periodic images. Each functional takes the same structure, which r²SCAN+rVV10 in our DFT code relaxed, mostly from a learned potential's proposal. Each element's binding energies are tied to one measured line, so the functionals' agreement on their size shows little, and it's their changes between members that test them. The runs have a frozen core, and on our test molecules r²SCAN's 2p shifts of Al, Si, P and S were on average 6 to 7% larger than all-electron PySCF's, by up to 0.6 eV, and some metals' were off by as large a share or more. A small shift whose initial- and final-state parts nearly cancel can be off by a larger one. A member with unlike atoms of an element gives the sort that its note names. Unless the quantity names an element, that atom can be of another element from one member to the next, as the one that binds comes first. Outside metals each face has its own zero, its vacuum level, so a change of binding energy between faces includes that of their potentials, and spectra wouldn't show it as it stands. Members can differ in their site and coverage, and their own records have the known errors."], "members": [{"member": "bare α-Al₂O₃(0001)", "note": "2p3/2 of Cl in HfCl4, bonded to Hf, and to Al of the surface; the mean of 2 at 204.63 and 1 at 205.15 in r²SCAN; its sort is unchecked against measurements", "r²SCAN": 204.8, "HSE06": 204.8, "PBEsol": 204.8}, {"member": "bare α-Al₂O₃(1-102)", "note": "2p3/2 of Cl in HfCl4, bonded to Hf, and to Al of the surface; its sort is unchecked against measurements", "r²SCAN": 204.37, "HSE06": 204.35, "PBEsol": 204.39}, {"member": "bare amorphous Al₂O₃", "note": "2p3/2 of Cl in HfCl4, bonded to Hf, and to Al of the surface; its sort is unchecked against measurements", "r²SCAN": 205.41, "HSE06": 205.42, "PBEsol": 205.38}], "agreement": {"margin": 0.1, "all methods": {"on_each_member's_sign": {"agree": 3, "disagree": 0}, "on_each_pair's_order": {"agree": 3, "disagree": 0}}, "HSE06 against r²SCAN": {"on_each_member's_sign": {"agree": 3, "disagree": 0}, "on_each_pair's_order": {"agree": 3, "disagree": 0}, "mean_difference": -0.00333, "mean_absolute_difference_as_percent_of_the_mean_size": 0.0, "mean_absolute_difference_in_changes_between_members_as_percent_of_their_mean_size": 2.9}, "PBEsol against r²SCAN": {"on_each_member's_sign": {"agree": 3, "disagree": 0}, "on_each_pair's_order": {"agree": 3, "disagree": 0}, "mean_difference": -0.00333, "mean_absolute_difference_as_percent_of_the_mean_size": 0.0, "mean_absolute_difference_in_changes_between_members_as_percent_of_their_mean_size": 4.8}}}, {"quantity": "shift from free HfCl4's Cl bonded to Hf, in eV", "methods_and_checks": ["Plane-wave PAW DFT in VASP 6.6.1, as the difference of total energies with and without a core hole, corrected on a surface for the hole's periodic images. Each functional takes the same structure, which r²SCAN+rVV10 in our DFT code relaxed, mostly from a learned potential's proposal. Each element's binding energies are tied to one measured line, so the functionals' agreement on their size shows little, and it's their changes between members that test them. The runs have a frozen core, and on our test molecules r²SCAN's 2p shifts of Al, Si, P and S were on average 6 to 7% larger than all-electron PySCF's, by up to 0.6 eV, and some metals' were off by as large a share or more. A small shift whose initial- and final-state parts nearly cancel can be off by a larger one. A member with unlike atoms of an element gives the sort that its note names. Unless the quantity names an element, that atom can be of another element from one member to the next, as the one that binds comes first. Outside metals each face has its own zero, its vacuum level, so a change of binding energy between faces includes that of their potentials, and spectra wouldn't show it as it stands. Members can differ in their site and coverage, and their own records have the known errors."], "members": [{"member": "bare α-Al₂O₃(0001)", "note": "2p3/2 of Cl in HfCl4, bonded to Hf, and to Al of the surface; the mean of 2 at -1.50 and 1 at -0.98 in r²SCAN; counted from free HfCl4's Cl bonded to Hf; its sort is unchecked against measurements", "r²SCAN": -1.33, "HSE06": -1.35, "PBEsol": -1.34}, {"member": "bare α-Al₂O₃(1-102)", "note": "2p3/2 of Cl in HfCl4, bonded to Hf, and to Al of the surface; counted from free HfCl4's Cl bonded to Hf; its sort is unchecked against measurements", "r²SCAN": -1.76, "HSE06": -1.8, "PBEsol": -1.75}, {"member": "bare amorphous Al₂O₃", "note": "2p3/2 of Cl in HfCl4, bonded to Hf, and to Al of the surface; counted from free HfCl4's Cl bonded to Hf; its sort is unchecked against measurements", "r²SCAN": -0.72, "HSE06": -0.73, "PBEsol": -0.76}], "agreement": {"margin": 0.1, "all methods": {"on_each_member's_sign": {"agree": 3, "disagree": 0}, "on_each_pair's_order": {"agree": 3, "disagree": 0}}, "HSE06 against r²SCAN": {"on_each_member's_sign": {"agree": 3, "disagree": 0}, "on_each_pair's_order": {"agree": 3, "disagree": 0}, "mean_difference": -0.0233, "mean_absolute_difference_as_percent_of_the_mean_size": 1.8, "mean_absolute_difference_in_changes_between_members_as_percent_of_their_mean_size": 2.9}, "PBEsol against r²SCAN": {"on_each_member's_sign": {"agree": 3, "disagree": 0}, "on_each_pair's_order": {"agree": 3, "disagree": 0}, "mean_difference": -0.0133, "mean_absolute_difference_as_percent_of_the_mean_size": 1.6, "mean_absolute_difference_in_changes_between_members_as_percent_of_their_mean_size": 4.8}}}, {"quantity": "shift from the substrate's own line, of a surface atom that the species has changed, in eV", "methods_and_checks": ["Plane-wave PAW DFT in VASP 6.6.1, as the difference of total energies with and without a core hole, corrected on a surface for the hole's periodic images. Each functional takes the same structure, which r²SCAN+rVV10 in our DFT code relaxed, mostly from a learned potential's proposal. Each element's binding energies are tied to one measured line, so the functionals' agreement on their size shows little, and it's their changes between members that test them. The runs have a frozen core, and on our test molecules r²SCAN's 2p shifts of Al, Si, P and S were on average 6 to 7% larger than all-electron PySCF's, by up to 0.6 eV, and some metals' were off by as large a share or more. A small shift whose initial- and final-state parts nearly cancel can be off by a larger one. A member with unlike atoms of an element gives the sort that its note names. Unless the quantity names an element, that atom can be of another element from one member to the next, as the one that binds comes first. Outside metals each face has its own zero, its vacuum level, so a change of binding energy between faces includes that of their potentials, and spectra wouldn't show it as it stands. Members can differ in their site and coverage, and their own records have the known errors."], "members": [{"member": "bare α-Al₂O₃(0001)", "note": "1s of surface O bonded to 3 Al, and to Hf of the species; its sort is unchecked against measurements", "r²SCAN": 1.13, "HSE06": 1.18, "PBEsol": 1.08}, {"member": "bare α-Al₂O₃(1-102)", "note": "2p3/2 of surface Al bonded to 5 O, and to Cl of the species; the mean of 2 at 0.06 and 1 at 0.46 in r²SCAN; its sort is unchecked against measurements", "r²SCAN": 0.19, "HSE06": 0.23, "PBEsol": 0.17}, {"member": "bare amorphous Al₂O₃", "note": "1s of surface O bonded to 2 Al, and to Hf of the species; its sort is unchecked against measurements", "r²SCAN": -0.1, "HSE06": -0.06, "PBEsol": -0.07}], "agreement": {"margin": 0.1, "all methods": {"on_each_member's_sign": {"agree": 2, "disagree": 0, "too_close_to_tell": 1}, "on_each_pair's_order": {"agree": 3, "disagree": 0}}, "HSE06 against r²SCAN": {"on_each_member's_sign": {"agree": 2, "disagree": 0, "too_close_to_tell": 1}, "on_each_pair's_order": {"agree": 3, "disagree": 0}, "mean_difference": 0.0433, "mean_absolute_difference_as_percent_of_the_mean_size": 9.2, "mean_absolute_difference_in_changes_between_members_as_percent_of_their_mean_size": 0.8}, "PBEsol against r²SCAN": {"on_each_member's_sign": {"agree": 2, "disagree": 0, "too_close_to_tell": 1}, "on_each_pair's_order": {"agree": 3, "disagree": 0}, "mean_difference": -0.0133, "mean_absolute_difference_as_percent_of_the_mean_size": 7.0, "mean_absolute_difference_in_changes_between_members_as_percent_of_their_mean_size": 6.5}}}]}